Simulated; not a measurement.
{"formula": "La2YHfP4", "space_group": "P2/m", "property": "orbital make-up of the electronic states", "method": {"name": "r²SCAN, with Löwdin's projections of the states", "program": "our DFT code", "known_error": "In our tests on 61 crystals, our DFT code and VASP agreed within 0.05 eV on a centre and 1 point on a share nine times in ten, but another choice of orbitals often changes a share by 10 to 60% of itself, and typically moves a centre by 0.1 eV, or by 0.3 for an early metal's d and 0.7 for a metal's p."}, "notes": ["Our DFT code projects the states on free atoms' orbitals, made orthogonal by Löwdin's method, and our own script averages over energy, so counts and shares are approximate.", "A shell's centre is the mean energy of the middle 80% of its filled states, over all its element's atoms, and its marks are the means around their 10% and 90% points. Its count includes its share of the bonds, so a formally empty shell has one too.", "Energies are from the Fermi level, and states are counted down to −12 eV, or −17 for La 5d, Y 4d, Hf 5d and P 3p. A shell may have gaps between its marks, so its centre is a mean and needn't be a level. Weight in a distant band can pull a mark far out, and the centre too.", "Densities of states are of both spins, and are converged to about 5%, except beside narrow peaks and in dips. Those at the Fermi level are averaged over about 0.1 eV, so beside a steep edge they take in its tail.", "The rest of the states lies in shells that aren't named, such as most elements' outer s, or in no orbital, as between the atoms. Most metals' empty p shells aren't projected on, so their neighbours' counts and shares take in part of that weight.", "The d shells of La and Y are wide enough to take in part of the neighbours' states, so their weight in the filled states and at the Fermi level can be too high.", "The f shell of La is empty in the free atom, so its count is mixed in from other states, and its weight in the filled states and at the Fermi level depends much on the projection.", "These states are calculated without spin–orbit coupling, which would split Hf 5d."], "structure": {"cell": {"a": 7, "b": 4.037, "c": 7.064, "beta": 109.12}, "sites": [["La", "1a", 0, 0, 0], ["La", "1e", 0.5, 0.5, 0], ["Y", "1f", 0, 0.5, 0.5], ["Hf", "1g", 0.5, 0, 0.5], ["P", "2m", 0.2538, 0, 0.7267], ["P", "2n", 0.2701, 0.5, 0.2795]], "relaxed_in": "r²SCAN", "starting_structure": "a calculated one from the Alexandria database"}, "values": {"filled_shells": {"La 5d": {"electrons_per_atom": 2.1, "centre_eV": null, "lower_mark_eV": null, "upper_mark_eV": -1.1}, "La 4f": {"electrons_per_atom": 0.2, "centre_eV": -2.13, "lower_mark_eV": -5.5, "upper_mark_eV": -0.5}, "Y 4d": {"electrons_per_atom": 2.0, "centre_eV": null, "lower_mark_eV": null, "upper_mark_eV": -1.4}, "Hf 5d": {"electrons_per_atom": 2.7, "centre_eV": null, "lower_mark_eV": null, "upper_mark_eV": -1.3}, "P 3p": {"electrons_per_atom": 3.9, "centre_eV": -2.83, "lower_mark_eV": -4.3, "upper_mark_eV": -1.7}}, "states_at_the_fermi_level_per_eV_per_atom": 0.22, "mean_states_per_eV_per_atom_in_ranges_from_the_fermi_level": {"−1.5 to 0 eV": 0.16, "−0.3 to 0 eV": 0.19, "0 to 0.3 eV": 0.3, "0 to 1.5 eV": 0.44}, "shares_at_the_fermi_level_percent": {"La 5d": 34, "Hf 5d": 24, "P 3p": 17, "Y 4d": 13, "La 4f": 7, "the rest": 5}, "states_at_the_fermi_level_per_eV_per_atom_of_its_element": {"La 5d": 0.3, "La 4f": 0.061, "Y 4d": 0.22, "Hf 5d": 0.42, "P 3p": 0.077}}, "ground_state": {"method": "r²SCAN", "program": "our DFT code", "energy_above_hull_meV_per_atom": 30, "magnetic_order": "none"}, "notes_on_the_results": {"notes": ["Part of La 5d lies far down, among the s bands, which pull its lower mark down to −9.3 eV, and can pull its centre too, which comes out at −3.28 eV, so neither is given as a value.", "Part of Y 4d lies far down, among the s bands, which pull its lower mark down to −9.5 eV, and can pull its centre too, which comes out at −3.33 eV, so neither is given as a value.", "Part of Hf 5d lies far down, among the s bands, which pull its lower mark down to −8.5 eV, and can pull its centre too, which comes out at −3.32 eV, so neither is given as a value.", "Within 1.5 eV of the Fermi level the density of states, per eV and atom and averaged over about 0.1 eV, is highest (0.62) at the upper end of that range. Within 1.5 eV of the Fermi level it is lowest (0.085) at −0.95 eV."]}, "run_times": {"this_property": ["Our DFT code, r²SCAN single point with density of states (8 atoms, 324 k-points, 1,600-point k-mesh for the density of states): 35 s on 16 vCPUs (AMD EPYC)."]}}